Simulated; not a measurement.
{"formula": "Ca6Sn2O", "space_group": "P-3m1", "property": "orbital make-up of the electronic states", "method": {"name": "r²SCAN, with Löwdin's projections of the states", "program": "our DFT code", "known_error": "In our tests on 61 crystals, our DFT code and VASP agreed within 0.05 eV on a centre and 1 point on a share nine times in ten, but another choice of orbitals often changes a share by 10 to 60% of itself, and typically moves a centre by 0.1 eV, or by 0.3 for an early metal's d and 0.7 for a metal's p."}, "notes": ["Our DFT code projects the states on free atoms' orbitals, made orthogonal by Löwdin's method, and our own script averages over energy, so counts and shares are approximate.", "A shell's centre is the mean energy of the middle 80% of its filled states, over all its element's atoms, and its marks are the means around their 10% and 90% points. Its count includes its share of the bonds, so a formally empty shell has one too.", "What a shell has below the lowest energy that is counted, as in the 2s bands of N, O and F, is left out, so its count can be short.", "Energies are from the valence-band top, and states are counted down to −12 eV, or −17 for Sn 5s. A shell may have gaps between its marks, so its centre is a mean and needn't be a level. Weight in a distant band can pull a mark far out, and the centre too.", "The shares of the highest filled and the lowest empty state are means over any states that are degenerate with them. Those within 0.3 eV can differ, since a flatter band nearby can outweigh that state.", "The rest of the states lies in shells that aren't named, such as most elements' outer s, or in no orbital, as between the atoms. Most metals' empty p shells aren't projected on, so their neighbours' counts and shares take in part of that weight.", "The empty d shell of Ca is projected on for the shares, and not for the counts.", "The d shell of Ca is wide enough to take in part of the neighbours' states, so its weight in the filled states can be too high.", "These states are calculated without spin–orbit coupling, which would split Sn 5p."], "caution": "The crystal's structure or ground state is in some doubt; see the notes after the results.", "values": {"filled_shells": {"Sn 5s": {"electrons_per_atom": 1.7, "centre_eV": -7.12, "lower_mark_eV": -7.5, "upper_mark_eV": -5.4}, "Sn 5p": {"electrons_per_atom": 4.5, "centre_eV": -1.7, "lower_mark_eV": -2.8, "upper_mark_eV": -0.9}, "O 2p": {"electrons_per_atom": 5.4, "centre_eV": -5.07, "lower_mark_eV": -5.2, "upper_mark_eV": -4.6}}, "shares_within_0.3_eV_of_the_valence_band_top_percent": {"Ca 3d": 60, "Sn 5p": 13, "O 2p": 1, "Sn 5s": 1, "the rest": 25}, "shares_within_0.3_eV_of_the_conduction_band_bottom_percent": {"Ca 3d": 70, "Sn 5p": 5, "O 2p": 2, "the rest": 23}, "shares_of_the_highest_filled_state_percent": {"Ca 3d": 52, "Sn 5p": 21, "the rest": 26}, "shares_of_the_lowest_empty_state_percent": {"Ca 3d": 72, "Sn 5p": 2, "O 2p": 1, "the rest": 24}}, "structure": {"cell": {"a": 6.937, "c": 5.695}, "sites": [["Ca", "6i", 0.1631, 0.8369, 0.2417], ["Sn", "2d", "1/3", "2/3", 0.7507], ["O", "1a", 0, 0, 0]], "relaxed_in": "r²SCAN", "starting_structure": "a calculated one from the Alexandria database"}, "ground_state": {"method": "r²SCAN", "program": "our DFT code", "energy_above_hull_meV_per_atom": 62, "magnetic_order": "none"}, "notes_on_the_results": {"notes": ["The remaining notes are on the crystal's structure and ground state.", "Another structure of this formula, one from Alexandria in space group Fm-3m, lies 32 meV per atom below the crystal.", "In r²SCAN, a gap as narrow as this crystal's is often half the real one, or less."]}, "run_times": {"this_property": ["Our DFT code, r²SCAN single point with density of states, 2 runs (9 atoms, 5×5×5 k-mesh, 810-point k-mesh for the density of states): 11 to 12 s each on 16 vCPUs (AMD EPYC).", "Of these, the runs added for the analysis of the shells (methods run: r²SCAN) used 2.9 vCPU-minutes.", "Of these, the runs added for the analysis of the band edges (methods run: r²SCAN) used 3.2 vCPU-minutes.", "A calculation may also rest on runs that weren't added for it."]}}